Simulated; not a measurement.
{"formula": "C15H12BF4N3O", "space_group": "P-1", "property": "refractive index and optical absorption", "method": {"name": "r²SCAN+rVV10 by independent particles, moved to HSE06's gap, without excitons, local fields, phonons or spin–orbit coupling", "program": "dft", "known_error": "In our tests on three crystals of molecules or rare-gas atoms the refractive index was 6 to 9% too high, partly because their relaxed cells are denser than the measured ones."}, "notes": ["Local fields, which are strong in a molecule or a molecular ion, would lower the index most along its bonds, and can halve the birefringence, though they hardly changed a carbonate's.", "The onsets rest on HSE06's gap, which is too narrow in such crystals, and leave out excitons, which lower a real edge and so take back much of that error, or reverse it. In our two tests, that gap lay 0.3 and 0.4 eV above the measured edge of absorption.", "Coordinates of k are in the reciprocal axes of the conventional cell.", "The remaining notes are on the crystal's structure and ground state.", "In a crystal of molecules, the gap in r²SCAN+rVV10 was typically 35 to 45% narrower than by G₀W₀ in our tests."], "values": {"refractive_index_at_long_wavelengths": 1.86, "electronic_permittivity": 3.45, "refractive_index_at_589_nm": 1.97, "refractive_index_at_589_nm_by_polarisation": {"at 43° from a": 1.52, "at 20° from c": 2.08, "at 26° from b": 2.23}, "birefringence_at_long_wavelengths": 0.579, "birefringence_at_589_nm": 0.714, "abbe_number": 7.6, "onset_of_direct_absorption_at_1_per_μm_eV": 2.8, "onset_above_band_gap_eV": 0.07, "onset_of_direct_absorption_at_10_per_μm_eV": 3.0, "direct_absorption_at_589_nm_per_μm": 0, "efficiency_of_an_ideal_solar_cell_0.5_μm_thick_by_direct_absorption_percent": 6.8}, "structure": {"cell": {"a": 8.151, "b": 8.35, "c": 10.382, "alpha": 87.06, "beta": 70.27, "gamma": 80}, "sites": [["C", "2i", 0.0013, 0.2207, 0.1887], ["C", "2i", 0.0332, 0.6334, 0.6071], ["C", "2i", 0.0327, 0.2249, 0.3127], ["C", "2i", 0.0904, 0.6435, 0.8547], ["C", "2i", 0.1262, 0.4987, 0.6504], ["C", "2i", 0.1377, 0.0843, 0.356], ["C", "2i", 0.1539, 0.5028, 0.7754], ["C", "2i", 0.1769, 0.9308, 0.2908], ["C", "2i", 0.2669, 0.611, 0.1532], ["C", "2i", 0.28, 0.8024, 0.328], ["C", "2i", 0.3122, 0.4556, 0.098], ["C", "2i", 0.32, 0.6437, 0.2618], ["C", "2i", 0.3467, 0.8269, 0.437], ["C", "2i", 0.4087, 0.3322, 0.1509], ["C", "2i", 0.4589, 0.3682, 0.2588], ["H", "2i", 0.0105, 0.6312, 0.5104], ["H", "2i", 0.0503, 0.1144, 0.123], ["H", "2i", 0.1084, 0.6499, 0.9527], ["H", "2i", 0.1211, 0.9162, 0.2122], ["H", "2i", 0.1777, 0.3892, 0.5878], ["H", "2i", 0.193, 0.7075, 0.1118], ["H", "2i", 0.2231, 0.3958, 0.8099], ["H", "2i", 0.2732, 0.4281, 0.0129], ["H", "2i", 0.325, 0.9989, 0.5786], ["H", "2i", 0.4464, 0.2106, 0.1081], ["H", "2i", 0.4533, 0.5521, 0.3886], ["H", "2i", 0.4667, 0.7188, 0.6926], ["B", "2i", 0.276, 0.0599, 0.8583], ["O", "2i", 0.4452, 0.7243, 0.4806], ["N", "2i", 0.1931, 0.1059, 0.4587], ["N", "2i", 0.289, 0.9792, 0.4959], ["N", "2i", 0.414, 0.52, 0.3098], ["F", "2i", 0.1146, 0.1319, 0.8449], ["F", "2i", 0.2521, 0.9374, 0.9562], ["F", "2i", 0.357, 0.1773, 0.8939], ["F", "2i", 0.3888, 0.9905, 0.7298]], "relaxed_in": "r²SCAN+rVV10", "starting_structure": "a measured one from the Crystallography Open Database"}, "ground_state": {"method": "r²SCAN+rVV10", "program": "dft", "energy_above_hull_meV_per_atom": 229, "magnetic_order": "none"}, "notes_on_the_results": {"notes": ["Every transition is moved up by 0.67 eV, which makes the least direct gap 2.79 eV, as in HSE06. The band gap in HSE06 is 2.74 eV, and without phonons nothing is absorbed between the two.", "The transition across r²SCAN+rVV10's least direct gap, at a point near k = (0.4, 0.2, 0.25), is forbidden or nearly so: its Kane energy 2|p|²/m is under 0.01 eV. The first transition at that point whose mean Kane energy is 1 eV or more lies 1.63 eV higher.", "Some polarisation reaches 1 per μm at 2.79 eV, and at 3.60 eV all of them do, a spread of 0.81 eV. The first polarisation lies at 41° from c and the last at 51° from a, 83° apart.", "Up to 10 eV, the mean ε₂, smoothed by 0.1 eV, has 5 peaks, of which the lowest in energy and the most prominent are 1.8 at 3.1 eV, 4.5 at 4.4 eV, 4.0 at 4.8 eV and 2.7 at 6.1 eV.", "Sunlight (AM1.5G) offers 3.6 mA/cm² above the band gap of 2.74 eV, of which a film 500 nm thick on a mirror, with no reflection at its front, absorbs 3.0 by direct transitions. With only the radiative loss of a perfect absorber with that gap, a film's efficiency would be 6.8%."]}, "run_times": {"this_property": ["HSE06 single point with band energies (72 atoms, 18 k-points, bands at 7 k-points): 91 s on 32 vCPUs (Intel Xeon).", "r²SCAN+rVV10 single point with independent-particle optics (72 atoms, 32 k-points, 8-point k-mesh for the optics, 289 bands, k·p interpolation between the k-points): 2.1 min on 16 vCPUs (Intel Xeon).", "r²SCAN+rVV10 single point with independent-particle optics (72 atoms, 32 k-points, 1 k-point for the optics, 92 empty bands): 74 s on 16 vCPUs (Intel Xeon).", "Together these used 1.7 vCPU-hours."]}}